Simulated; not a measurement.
{"fragment": "NH2", "formula": "H2N", "covered_by": "CH2CHCH2*, 3 in the cell, or 2.8 a nm²", "face": "Rh(211)", "about": "Part of a network of reactions for the thermal atomic layer deposition of Rh on itself. The slab was cut from the crystal at rev-vdW-DF2's lattice (a = 3.811 Å), and is 8.4 Å thick, with its lowest 50% of atoms held. It has (111) terraces three atoms wide, between (100) steps. In rev-vdW-DF2's tests of this slab with Cl, CO and an adatom, a finer k-mesh than the energies' moved an energy of adsorption by up to 0.02 eV (1.3%), a wider cell (where the site was the same) by 0.006 eV (0.4%), and more held layers by 0.03 eV (1.7%), where the percentages are of those energies' mean size. The clean slab has no moment in rev-vdW-DF2, but r²SCAN+rVV10 has a magnetic state that is 2 meV an atom lower, which isn't used.", "method": "Plane-wave PAW DFT in our DFT code. rev-vdW-DF2 made the structures and vibrations, from starts that learned potentials proposed, and r²SCAN+rVV10, optB88-vdW and RPBE are single points on those structures. optB88-vdW is close kin to rev-vdW-DF2, so their agreement shows little. RPBE has no dispersion, so it binds large fragments too weakly, to the slab and to each other. A star marks what is adsorbed. Energies are electronic, with no zero-point energy unless they say so. PET-MAD ran with D3 dispersion. The slab is Rh72, with its lowest 36 atoms held, in a cell of 1.07 nm² by 25 Å, with a dipole correction. Its k-mesh is 2×2 shifted for structures and 3×3 for energies, which are extrapolated from a Gaussian smearing of 0.2 eV. Each energy had a search for lower electronic states. rev-vdW-DF2's also tested for a magnet, and the other methods have spin only where it found one. In a bond or a structure the slab's atoms are marked (s) and the layer's (l), and z is from the slab's highest atom under the layer alone. Atoms count as bonded within 1.22 times the sum of their covalent radii plus 0.1 Å, and hollows of different stacking aren't told apart. Wavenumbers are with the slab held still, so by the reduced mass the stretch of a bond to one of its atoms is too low, by up to about half where that atom is much the lighter. The layer is held still too, so the stretch of a heavy atom's bond to one of its light atoms can be several times too low. The layer's copies are spectators, and whatever the equation names is added to them. Every structure has that same count, which stay whole on the slab but are arranged anew, and its energy is taken against the layer alone, as its own search arranged it, which needn't be the lowest way. What is added can squeeze the spectators into the rest of a small cell, which can cost more than on a wide face at this coverage. Only a metal atom that is added, bare or in a complex, may bond to spectators, and not if one of its ligands is their like. Any other bond to one counts as another species, and so as another step. Whether such a layer would form, or last at a process's temperature, isn't tested here.", "the_layer_alone_in_rev-vdW-DF2": {"copies_by_their_bonds": {"C to 1 Rh (×3)": 3}}, "known_errors": ["Against 9 binding energies of H, O and small molecules on Ru, Rh and Ir, derived from measurements, the mean absolute error was 0.33 eV (29% of the mean size) in rev-vdW-DF2, 0.49 (43%) in r²SCAN+rVV10, 0.33 (29%) in optB88-vdW and 0.29 (25%) in RPBE. In rev-vdW-DF2, all of them were too strong. RPBE's error is mostly that of NH₃ and two alkanes, which it binds too weakly or not at all. In rev-vdW-DF2, 7 differences between them of over 0.2 eV (0.61 on average) were 25% off, and 100% had the right sign. So rev-vdW-DF2 missed our pass mark (0.2 eV and 25%, with differences under 50% off and 85% right in sign). Trends between faces are barely tested. No measured case had a halogen, a precursor or a large ligand, or was on Mo or a compound.", "That check is of clean faces. Among spectators only two values were checked, water's binding among O on Ru and CO's barrier to burning among O on Rh (with 0.44 of a layer, against the measured 0.5), and the mean absolute error was 0.18 eV (20% of the mean size) in rev-vdW-DF2, 0.33 (37%) in r²SCAN+rVV10, 0.18 (21%) in optB88-vdW and 0.27 (30%) in RPBE. These are too few for a pass.", "A lower arrangement may exist. A fragment that is no step's reactant has seldom had such a start.", "Of 161 random states and tops on covered faces, a search twice as long from another seed found one lower by over 0.1 eV for 29 (18%), by 1.12 eV at most, and only a higher one for 25. It found one for 1 of the 2 that had none.", "In 14 random cases with no spin in the narrower cells, VASP's r²SCAN+rVV10 gave the saddles' heights over their two ends within 0.008 eV of this program's on average (1.0% of their mean size), and 0.04 eV at worst."], "search": "The learned potential PET-MAD relaxed 68 starts, and then 32 changes to the lowest. Some were set aside, as a spectator broke up (8 starts); it bonded to a spectator (7 starts). Another learned potential relaxed the lowest again. DFT relaxed 5 of the proposed structures.", "reaction": "NH3(g) → NH2* + 0.5 H2(g)", "its_energy_eV": {"covered": {"rev-vdW-DF2": -0.51, "r²SCAN+rVV10": -0.61, "optB88-vdW": -0.54, "RPBE": 0.25, "range": "0.86 eV, 180% of their mean size (0.10 eV without RPBE)", "signs": "differ, but only by RPBE's"}, "clean": {"rev-vdW-DF2": -0.99, "r²SCAN+rVV10": -1.08, "optB88-vdW": -1.0, "RPBE": -0.52}}, "rise_from_the_clean_face_eV": {"rev-vdW-DF2": 0.48, "r²SCAN+rVV10": 0.47, "optB88-vdW": 0.46, "RPBE": 0.77, "range": "0.31 eV, 57% of their mean size (0.02 eV without RPBE)", "signs": "agree"}, "in_rev-vdW-DF2": {"bonded": "N to 2 Rh", "bonded_on_the_clean_face": "N to 2 Rh", "bonds_to_the_slab_Å": {"N1–Rh(s)": [2.07, 2.07]}, "own_bonds_Å": {"N1–H2": 1.02, "N1–H3": 1.02}, "bader_charge_e": -0.29, "bader_charges_e": {"N1": -1.0, "H2": 0.35, "H3": 0.36}, "work_function_eV": {"the_layer_alone": 4.25, "with_it": 3.99}, "wavenumbers_cm-1": "153 322 468 630 667 683 1484 3336 3429", "to_the_nearest_spectators_Å": ["H2–H(l) 2.01", "N1–H(l) 3.06", "N1–H(l) 3.21"], "structure_Å": "N1 0.00 0.00 1.55; H2 0.51 0.61 2.19; H3 -0.55 -0.67 2.09; Rh(s) -1.00 0.86 -0.04; Rh(s) 1.03 -0.82 -0.04; H(l) 1.38 2.13 1.20; H(l) 2.45 -1.59 2.48; H(l) -1.79 2.53 2.37"}, "run_times": ["a search for a fragment's layers with the learned potential PET-MAD (152 atoms): 5,100 s on 16 vCPUs (AMD EPYC).", "anneals by molecular dynamics, and relaxations with a learned potential, and not DFT (96 atoms): 37 s on one shared H100.", "relaxations with a learned potential, and not DFT, 2 runs (96 to 99 atoms): 1 to 2 s each on one shared H100.", "rev-vdW-DF2 relaxation of a slab in our DFT code, 9 runs (96 to 99 atoms): 129 to 557 s each on 16 vCPUs (AMD EPYC, Intel Xeon).", "rev-vdW-DF2 single point on a slab in our DFT code, with a search for lower electronic states, 4 runs (96 to 99 atoms): 27 to 1,040 s each on 16 vCPUs (AMD EPYC, Intel Xeon).", "a search for a fragment's poses with the learned potential PET-MAD (75 atoms): 101 s on 16 vCPUs (Intel Xeon).", "a search for a fragment's poses among spectators with the learned potential PET-MAD (99 atoms): 367 s on 16 vCPUs (Intel Xeon).", "r²SCAN+rVV10 single point on a slab in our DFT code, with a search for lower electronic states, 2 runs (96 to 99 atoms): 160 to 517 s each on 16 vCPUs (AMD EPYC, Intel Xeon).", "optB88-vdW single point on a slab in our DFT code, with a search for lower electronic states, 2 runs (96 to 99 atoms): 85 to 161 s each on 16 vCPUs (Intel Xeon).", "RPBE single point on a slab in our DFT code, with a search for lower electronic states, 2 runs (96 to 99 atoms): 58 to 71 s each on 16 vCPUs (AMD EPYC, Intel Xeon).", "rev-vdW-DF2 force constants of an adsorbate by finite differences in our DFT code (99 atoms): 1,047 s on 16 vCPUs (Intel Xeon)."]}